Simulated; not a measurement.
{"formula": "Er2HfS5", "space_group": "Pnma", "property": "point defect", "of": {"defect": "Zr on Er's site"}, "method": {"name": "HSE06 supercell at one k-point, with the atoms held where r²SCAN left them after a search in PBEsol, and corrected for its size", "program": "VASP 6.6.1, with our DFT code for the band gap and the permittivities, and pydefect 0.10.1 for the correction"}, "notes": ["Charges from +1 to −1 were calculated, in a supercell of 64 atoms whose images lie 10.5 Å apart. There, at one mean-value k-point, away from Γ, VASP relaxed ten defect structures with PBEsol, and then, with r²SCAN, the best at each charge that the defect held. A relaxation stops, often at its first step in the second functional, once it is predicted to gain under 4 meV more in the first or 8 meV in the second, and that gain is counted. One that runs out of steps may have up to 50 meV left. The size correction (after Kumagai and Oba) uses a static permittivity of 16.8 to 19.1 by axis.", "Only the nearest neighbours are listed, so longer bonds may be left out.", "The remaining notes are on the crystal's structure and ground state.", "Er is calculated as trivalent, with its 4f electrons held in the core, so their moment and levels are left out. Its PAW file is pslibrary's, regenerated with an added f projector that was set by agreement with VASP.", "The gap in r²SCAN is typically 20 to 30% too narrow, by our tests.", "The ground state's values with spin–orbit coupling are our DFT code's without it, plus the changes that VASP finds in r²SCAN, since our DFT code can't add it with our PAW files that hold 4f electrons in the core."], "caution": "Some of these results are doubtful; see the notes after them.", "values": {"host_band_gap_eV": 2.08, "stable_charges": [1, 0], "further_charges_may_be_stable": true, "transition_levels": [{"charges": "+1/0", "above_valence_band_eV": 1.64, "below_conduction_band_eV": 0.44}]}, "structure": {"cell": {"a": 11.498, "b": 7.657, "c": 7.207}, "sites": [["Er", "8d", 0.1793, 0.003, 0.0191], ["Hf", "4c", 0.4951, 0.25, 0.0757], ["S", "4c", 0.2078, 0.25, 0.3081], ["S", "4c", 0.3193, 0.25, 0.8299], ["S", "4c", 0.497, 0.25, 0.4485], ["S", "8d", 0.0956, 0.036, 0.6598]], "relaxed_in": "r²SCAN", "starting_structure": "a calculated one from the Materials Project"}, "ground_state": {"method": "r²SCAN", "program": "our DFT code", "energy_above_hull_meV_per_atom": 25, "magnetic_order_without_4f_moments": "none"}, "notes_on_the_results": {"notes": ["VASP then ran HSE06 on four of the defect's structures and on the perfect cell, with the atoms held. Those are the states that were stable in r²SCAN or might become so, with any other spin that lay lowest in PBEsol but that neither of the two could hold, and the hybrid hasn't tested any other charge. The valence-band top is the perfect cell's highest level, moved by r²SCAN's step from its k-point to the true top, and the gap of 2.1 eV is HSE06's by our DFT code. These values leave out spin–orbit coupling, which narrows the ground state's gap by 0.05 eV. The 4f electrons of Er are held in the core, so any band edge, level or trapping that they would bring is left out.", "As the Fermi level rises through the gap, the defect's charge goes from +1 to 0. (+1/0) lies 1.64 eV above the valence-band top and 0.44 eV below the conduction-band bottom. No negative state was found to be stable in the gap (but no starting structure put a second electron into the first one's distortion).", "Counting from the valence-band top, the study from r²SCAN's energies, in the same gap, has (+1/0) at 1.61 eV. That study's energy at a charge of 0 isn't plain r²SCAN's, whose self-interaction tends to spread a carrier. The trapped electron's energy is taken from its orbital, as calculated in the same structure without that carrier.", "At a charge of +1, it has 8 S at 2.68 to 2.91 Å, where Er had 8 S at 2.77 to 2.96 Å. At a charge of 0, with one unpaired electron and 72% of the atoms' spin on one Zr, it has 8 S at 2.69 to 2.97 Å, where Er had 8 S at 2.77 to 2.96 Å.", "With self-interaction taken out, the study in r²SCAN traps an electron 0.47 eV from the conduction-band bottom, at a charge of 0. Methods can differ by half an eV or more on such a carrier, even on one structure.", "Where Zr has a partly filled d or f shell, its levels are less sure, since its structures and spins come from semilocal functionals, and a hybrid too can misplace such a shell. At a charge of −1 the extra electrons spread widely from each of the search's usual starting structures that settled in PBEsol, whose conduction band lies too low. So four distorted starting structures were relaxed again at a k-point where that band lies 0.36 eV higher. None gave a settled structure with those electrons localised in the gap. A DX centre isn't ruled out."], "on_the_method": {"known_error": "Twenty donors' levels were 0.13 eV from measured ones on average, but the eight deeper than 0.1 eV were 0.3 off and the worst 1.2."}}, "run_times": {"this_property": ["Our DFT code, r²SCAN single point (32 atoms, 18 k-points): 33 s on 4 vCPUs (Intel Xeon).", "Our DFT code, HSE06 single point (32 atoms, 18 k-points): 3.0 min on 32 vCPUs (Intel Xeon).", "Our DFT code, r²SCAN single point with band energies (32 atoms, 32 k-points, bands at 4 k-points): 16 s on 16 vCPUs (AMD EPYC).", "Our DFT code, r²SCAN DFPT Γ-point phonons, permittivity and Born charges with their ground state (32 atoms, 24 k-points, 144-point k-mesh for the field's response in a reduced basis): 31 min on 16 vCPUs (AMD EPYC).", "pydefect, finite-size charge corrections, 18 runs: 2 to 4 s each on 4 vCPUs (AMD EPYC), summing to 55 s.", "Its runs, timed or not, include those on the perfect crystal, and the semilocal search for the defect's structures."]}}